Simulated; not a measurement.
{"material": "amorphous Si₅₅B₄₅ oxynitride with 10% N", "nominal_atomic_percent": {"B": 16.73, "N": 6.28, "O": 56.55, "Si": 20.44}, "how_its_cells_were_made": "The learned potential PET-MAD-S 1.6 cooled 6 melts of about 99 atoms (starting temperature 4200 to 4500 K) at 110 to 120 K/ps, with its pressure corrected to DFT's, to 45% of their starting temperature, and then to 300 K in a few ps. VASP, in r²SCAN+rVV10 without spin, then relaxed each glass's atoms and volume at 0 K. Springs kept the hot anions from pairing. So fast a quench leaves more disorder than a real glass has, and the composition may really crystallise or unmix.", "caution": "Some of these results are doubtful; see the notes after them.", "cells": 6, "density": {"method": "The volume that VASP's r²SCAN+rVV10 gave after the learned potential's quench.", "known_error": "It was 4% from the measured density (root mean square) in 45 oxide glasses and dense films.", "g_per_cm3": 2.1}, "thermal_conductivity": {"method": "Calculated by the harmonic theory of Allen and Feldman, in r²SCAN+rVV10 without spin, by our plane-wave PAW DFT code. That relaxed each cell's atoms again at its volume, to 0.003 eV/Å, and found its force constants by perturbation theory, at 500 eV and Γ. They were interpolated to 4×4×4 wavevectors, with the long-ranged forces of the Born charges. A mode's diffusivity sums its couplings to the others by the heat flux, and we gave that sum's delta function a Gaussian's standard deviation of 1.7 to 1.9 meV, which is four spacings of the lower half of the modes. The modes have Bose–Einstein statistics, and the structure is frozen at every temperature. Anharmonicity, the long free paths of sound waves, any electrons' heat and a film's interfaces are left out.", "known_error": "It usually reads low, and it failed its check on films. For about 55 bulk oxide glasses at room temperature, it gave a median 0.8 of the measured value, and 0.65 to 1.1 for eight in ten. About a quarter of those were measured as diffusivities, which we multiplied by our own heat capacities. For 19 oxide and nitride films the median was 0.8 too, but that range was 0.5 to 1.6, and it predicted the changes between one laboratory's films no better than assuming none. In–Zn and In–Ga–Zn oxides read 0.45 to 0.75, and no oxide of Hf or Zr could be checked. Other temperatures are nearly unchecked, and the cold values can be much lower still, as Si₃N₄'s was at 100 K.", "numerical_tests": "In tests on three to fourteen oxide cells each, other k-points, a higher cutoff or HSE06 moved the value at 300 K by under 2%. Twice the atoms moved Al₂O₃'s by 2%, and SiO₂'s by −1 ± 8%. VASP's force constants, with our own sum, agreed within 3% in two cells.", "cautions": ["Some of these results are doubtful; see the notes after them."], "at_300_k_w_per_m_k": 0.747, "its_standard_error_over_the_cells": 0.03, "by_cell_at_300_k_w_per_m_k": {"1": 0.811, "2": 0.78, "3": 0.767, "4": 0.788, "5": 0.674, "6": 0.663}, "thermal_diffusivity_at_300_k_mm2_per_s": 0.452, "by_temperature_w_per_m_k": {"100 K": 0.367, "150 K": 0.507, "200 K": 0.609, "250 K": 0.687, "300 K": 0.747, "400 K": 0.835, "500 K": 0.893, "600 K": 0.934}, "notes_on_the_results": {"cautions": ["In cell 4, some interpolated modes away from Γ are imaginary, and are left out."]}}, "minimum_thermal_conductivity": {"method": "Cahill and Pohl's formula, for comparison, with the speeds of sound from Voigt's averages of VASP's r²SCAN+rVV10 elastic constants. For those a learned potential proposed how the ions follow a strain.", "known_error": "For about 75 oxides and nitrides, the value at 300 K was a median 1.0 times the measured one, and 0.7 to 1.6 for eight in ten. Such cells' Young's moduli average about a fifth under the measured ones, so the speeds are probably a tenth low.", "longitudinal_and_transverse_speeds_km_per_s": [5.34, 3.11], "at_300_k_w_per_m_k": 0.99, "at_high_temperature_w_per_m_k": 1.1}, "thermodynamics": {"method": "Our harmonic sums over the same r²SCAN+rVV10 modes of our DFT code, at constant volume.", "known_error": "They weren't checked against measurements. They leave out anharmonicity, expansion, the glass transition and the configurational entropy.", "heat_capacity_j_per_g_k": {"100 K": 0.285, "150 K": 0.437, "200 K": 0.571, "250 K": 0.687, "300 K": 0.787, "400 K": 0.947, "500 K": 1.06, "600 K": 1.14}, "vibrational_entropy_at_300_k_j_per_k_and_mole_of_atoms": 13.4, "zero_point_energy_mev_per_atom": 116.0}, "vibrations": {"method": "Our sums over the same harmonic r²SCAN+rVV10 modes and Allen–Feldman diffusivities of our DFT code, with the cells pooled. A participation ratio is 1 where all atoms share a mode's energy equally.", "known_error": "They weren't checked against measurements. In four cells of various glasses, VASP's wavenumbers agreed within about 5 cm⁻¹ (root mean square). So small a cell describes the lowest band poorly, and overstates a localised mode's participation ratio.", "columns": ["per cent of the modes", "their mean diffusivity in mm²/s", "per cent of the conductivity at 300 K", "their mean participation ratio at Γ", "per cent of the infrared intensity at Γ, by the Born charges of every cell"], "by_wavenumber_per_cm": {"0 to 100": [6.6, 0.765, 20.2, 0.42, 0.0], "100 to 200": [10.7, 0.611, 25.1, 0.43, 0.1], "200 to 300": [9.8, 0.511, 17.9, 0.43, 0.5], "300 to 400": [10.5, 0.438, 14.6, 0.43, 2.4], "400 to 500": [9.9, 0.325, 9.0, 0.41, 5.0], "500 to 600": [6.4, 0.251, 3.8, 0.35, 2.9], "600 to 700": [7.7, 0.257, 3.7, 0.25, 4.0], "700 to 800": [5.7, 0.28, 2.4, 0.29, 2.7], "800 to 900": [5.1, 0.176, 1.1, 0.23, 5.6], "900 to 1000": [5.3, 0.123, 0.6, 0.16, 8.5], "1000 to 1100": [5.3, 0.155, 0.5, 0.13, 18.3], "1100 to 1200": [5.3, 0.185, 0.5, 0.16, 12.0], "1200 to 1300": [2.8, 0.13, 0.1, 0.1, 8.8], "1300 to 1400": [4.6, 0.27, 0.3, 0.14, 17.0], "1400 to 1500": [3.1, 0.285, 0.2, 0.12, 7.9], "1500 to 1600": [0.4, 0.208, 0.0, 0.08, 0.8], "1600 to 1700": [0.1, 0.001, 0.0, 0.04, 0.0], "1900 to 2000": [0.3, 0.027, 0.0, 0.02, 1.4], "2000 to 2100": [0.3, 0.101, 0.0, 0.03, 2.1]}}, "dielectric_response": {"method": "Perturbation theory in r²SCAN+rVV10 by our DFT code, on a shifted 2×2×2 mesh, with the ions' part from the harmonic modes at Γ. One soft mode can dominate that part in a cell, so these are medians over every cell.", "known_error": "These weren't themselves checked against measurements. In 356 oxide cells both constants were a median 2% above those of a method in VASP, whose static constant erred by about 25% against measured oxides. That one was 1.6 to 1.8 times too high for five of nine films with much La or Zr, and only 0.4 to 0.6 of the four highest measured constants, those of Nb₂O₅, SrTa₂O₆, LaLuO₃ and a bismuth borate.", "electronic_dielectric_constant": 2.25, "static_dielectric_constant": 3.85, "mean_born_charges_e": {"B": 2.16, "N": -1.85, "O": -1.61, "Si": 3.25}}, "notes_on_the_results": {"caution": ["In these cells, as last relaxed in r²SCAN+rVV10 by our DFT code, boron has only two neighbours within 2 Å at 10 of 99 sites. The learned potential's fast quench often leaves such atoms, which a real glass needn't have. In r²SCAN+rVV10, cells with them typically have a harmonic mode at 1,800 to 2,100 cm⁻¹, which cells without them lack."]}, "run_times": ["r²SCAN+rVV10 relaxation, perturbation theory with a field and Allen–Feldman sums in our DFT code, 6 runs (97 to 102 atoms): 368 to 416 s each on 16 vCPUs (AMD EPYC)."]}